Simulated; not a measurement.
{"formula": "Cs2MgBr3Cl", "space_group": "Immm", "property": "orbital make-up of the electronic states", "method": {"name": "r²SCAN+rVV10, with Löwdin's projections of the states", "program": "our DFT code", "known_error": "In our tests on 61 crystals, our DFT code and VASP agreed within 0.05 eV on a centre and 1 point on a share nine times in ten, but another choice of orbitals often changes a share by 10 to 60% of itself, and typically moves a centre by 0.1 eV, or by 0.3 for an early metal's d and 0.7 for a metal's p."}, "notes": ["Our DFT code projects the states on free atoms' orbitals, made orthogonal by Löwdin's method, and our own script averages over energy, so counts and shares are approximate.", "A shell's centre is the mean energy of the middle 80% of its filled states, over all its element's atoms, and its marks are the means around their 10% and 90% points. Its count includes its share of the bonds, so a formally empty shell has one too.", "Energies are from the valence-band top, and states are counted down to −17 eV. A shell may have gaps between its marks, so its centre is a mean and needn't be a level. Weight in a distant band can pull a mark far out, and the centre too.", "The shares of the highest filled and the lowest empty state are means over any states that are degenerate with them. Those within 0.3 eV can differ, since a flatter band nearby can outweigh that state.", "The empty d shell of Cs isn't projected on, so the other atoms' shares take in part of that weight.", "These states are calculated without spin–orbit coupling, which would split Br 4p and Cs 5p.", "The remaining notes are on the crystal's structure and ground state.", "The gap of a halide in r²SCAN+rVV10 is typically 25 to 35% too narrow, by our tests."], "caution": "Some of these results are doubtful; see the notes after them.", "structure": {"cell": {"a": 5.085, "b": 5.358, "c": 17.598}, "sites": [["Cs", "4i", 0, 0, 0.357], ["Mg", "2a", 0, 0, 0], ["Br", "2d", 0.5, 0, 0.5], ["Br", "4i", 0, 0, 0.1522], ["Cl", "2b", 0, 0.5, 0.5]], "relaxed_in": "r²SCAN+rVV10", "starting_structure": "a calculated one from the Alexandria database"}, "values": {"filled_shells": {"Cs 5p": {"electrons_per_atom": 6.0, "centre_eV": -6.24, "lower_mark_eV": -6.4, "upper_mark_eV": -6.1}, "Br 4p": {"electrons_per_atom": 5.8, "centre_eV": -0.82, "lower_mark_eV": -2.3, "upper_mark_eV": -0.2}, "Cl 3p": {"electrons_per_atom": 5.8, "centre_eV": -1.61, "lower_mark_eV": -3.2, "upper_mark_eV": -0.4}}, "shares_within_0.3_eV_of_the_valence_band_top_percent": {"Br 4p": 85, "Cl 3p": 13, "the rest": 2}, "shares_within_0.3_eV_of_the_conduction_band_bottom_percent": {"Br 4p": 6, "Cl 3p": 1, "the rest": 94}, "shares_of_the_highest_filled_state_percent": {"Br 4p": 92, "Cl 3p": 7, "the rest": 1}, "shares_of_the_lowest_empty_state_percent": {"Br 4p": 4, "the rest": 96}}, "ground_state": {"method": "r²SCAN+rVV10", "program": "our DFT code", "energy_above_hull_meV_per_atom": 11, "magnetic_order": "none"}, "notes_on_the_results": {"notes": ["The highest energy at which Cs 5p holds most of the states is −6.12 eV, and the next band begins 2.10 eV above that.", "The rest of the states lies in shells that aren't named, such as most elements' outer s, or in no orbital, as between the atoms. At the conduction-band bottom it is so large that the named shells are a poor description. Most metals' empty p shells aren't projected on, so their neighbours' counts and shares take in part of that weight."]}, "run_times": {"this_property": ["Our DFT code, r²SCAN+rVV10 single point with density of states (7 atoms, 5×5×5 k-mesh, 12×12×12 k-mesh for the density of states): 23 s on 16 vCPUs (Intel Xeon)."]}}